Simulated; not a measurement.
{"material": "amorphous SiO₂/largely crystalline HfO₂ with an oxide layer of 75% Ag and 25% B", "family": "dipole layers between amorphous silica and largely crystalline hafnia", "design": {"dopant": "B", "codopant": "Ag", "share": 75}, "added_cations_1e14_per_cm2": {"Ag": 5.44, "B": 1.81}, "method": "Learned potentials made this structure. NEP89 quenched the two films, and PET-MAD relaxed them, and then, with every mass set to 25 u, melted the middle of the stack at 5000 K, held it at 3200 K for 4.5 ps, cooled it to 1400 K in 9 ps and then to 100 K, and relaxed it. r²SCAN at 500 eV (PAW, Γ point, dipole correction) then relaxed it for up to 12 steps, towards 0.12 eV/Å. Atoms tagged 0 stayed where the potentials put them, and those tagged 2 moved as one body. The undoped stacks' and crystalline oxides' values were calculated beforehand in the DFT code, with the same PAW files. A threshold shift is the vacuum step of a blank, which is the same stack with a layer of HfO₂, less this stack's.", "check_against_measurements": "This method missed its check: for six elements, differences between mean shifts were 0.32 V off, where 0.25 was allowed and predicting no change gives 0.44. That supports a large change's direction, and not its size. The other quantities are unchecked. No measured shift was compared for Ag. No measured shift was compared for B.", "limits": "There is no silicon channel, gate metal or fixed charge, and the layer was put at the interface by hand. The potentials have no explicit long-range electrostatics. PET-MAD's energies favour large dipoles more than r²SCAN's do, so it probably exaggerates differences between layers. The slab's free faces can set its gap. The melt's height is fixed by an assumed volume for each oxide, which the added thickness mostly repeats.", "note": "This is one small glass. Its step scatters from glass to glass by 0.6 to 1.2 V, depending on the layer, so only the mean of many is a prediction. A state's shares are as the DFT code divides it among the atoms, and another division would give other shares.", "zero_of_the_shifts": "The blank only adds HfO₂ to HfO₂, which should shift nothing, yet its vacuum step lies 0.26 ± 0.05 V from that of the stack with no layer, for an unknown cause. So the zero of these shifts is unsure by about that much, and those from the blank were mostly more negative than the measured ones.", "threshold_shift_of_all_cells_V": {"mean": -0.777, "standard_error": 0.094, "cells": 124, "mean_from_the_stack_with_no_layer": -0.51}, "r2SCAN": {"vacuum_step_hafnia_less_silica_eV": -0.693, "slab_gap_eV": 2.695, "highest_filled_state_shares": {"O": 0.61, "Si": 0.03, "Hf": 0.0, "B": 0.0, "Ag": 0.36}, "lowest_empty_state_shares": {"O": 0.43, "Si": 0.04, "Hf": 0.03, "B": 0.0, "Ag": 0.49}, "threshold_shift_V": -1.002, "largest_force_left_eV_per_angstrom": 0.152, "dopants": {"Ag": {"effective_coordination_number": 2.82, "oxygen_bond_angstrom": 2.288, "share_of_its_oxygens_on_Si": 0.67, "share_of_its_oxygens_on_Hf": 0.53}, "B": {"effective_coordination_number": 2.95, "oxygen_bond_angstrom": 1.378, "share_of_its_oxygens_on_Si": 0.0, "share_of_its_oxygens_on_Hf": 1.0}}, "Si_O_Si_bridges": 41, "oxygens_on_one_Si": 14, "O_O_bonds": 0}, "structure_from_the_learned_potentials": {"cell_angstrom": [10.5, 10.5, 28.0], "elements": "O O O O O Si Si O O O O O O O Si O O Si O O O Si Si Si Si O O Si O O O Si O Si O O O O O O O Si O O O Si O Si O O Si Si O O Si O Si O O Si Si O O O Si O Si O O Si O Si O O O O Hf Hf O Hf Hf O O O O O O O O Hf O O Hf Hf O Hf O Hf Hf O O O Hf O Hf Hf O Hf O Hf O O O O Hf O Hf Hf O Hf O Hf O Hf O O O O O O O O O O O O O O O Hf Hf Hf O O B B Ag O O Ag O Ag Ag Ag O O Ag O", "tags": "00010000110000011110000101110100111110010010011010111110110100111001111021121221221111122221212221111121122211212212122211121112221211222121211211111111111111", "positions_angstrom": [[8.595, 2.858, 5.027], [7.49, 2.323, 7.337], [4.572, 2.184, 7.621], [4.822, 6.538, 11.604], [8.938, 7.068, 8.278], [7.246, 3.088, 5.928], [4.482, 1.883, 6.032], [7.182, 4.684, 6.21], [7.646, 3.565, 11.569], [5.543, 10.365, 8.478], [0.291, 10.341, 7.691], [3.583, 8.041, 5.575], [9.866, 8.601, 5.985], [5.073, 6.066, 6.139], [10.054, 2.414, 5.629], [10.241, 4.687, 11.421], [2.194, 5.812, 11.912], [5.082, 1.384, 8.942], [3.714, 0.702, 9.688], [5.875, 2.416, 5.348], [7.478, 7.368, 6.176], [3.532, 6.531, 6.179], [8.811, 2.454, 8.259], [5.415, 7.983, 11.094], [6.568, 6.095, 6.713], [8.859, 3.7, 9.27], [9.778, 1.273, 17.113], [4.889, 3.137, 13.674], [2.935, 6.519, 7.699], [3.323, 4.718, 9.689], [10.207, 0.818, 5.291], [3.209, 9.513, 6.162], [4.178, 4.291, 12.801], [10.143, 8.805, 11.485], [2.532, 0.03, 14.66], [3.776, 2.356, 14.584], [8.995, 1.14, 9.186], [2.65, 5.409, 5.365], [6.499, 6.269, 8.334], [6.094, 2.091, 9.996], [4.184, 0.282, 5.787], [2.167, 3.931, 5.906], [1.019, 5.846, 9.436], [8.343, 9.506, 7.804], [10.048, 2.59, 7.239], [7.663, 6.854, 9.337], [5.504, 2.13, 12.54], [9.527, 10.202, 8.701], [8.133, 5.842, 10.478], [0.786, 3.398, 5.203], [3.676, 5.819, 12.569], [2.654, 1.48, 15.38], [9.884, 9.26, 9.938], [4.241, 8.557, 10.082], [0.842, 5.894, 11.047], [2.064, 4.099, 7.54], [4.119, 9.705, 8.987], [8.895, 9.032, 12.464], [1.741, 9.798, 5.567], [8.782, 4.389, 10.732], [8.673, 8.107, 7.009], [3.147, 9.31, 7.765], [0.576, 10.015, 12.123], [5.633, 8.939, 12.36], [8.46, 8.226, 19.178], [3.262, 2.797, 5.501], [2.335, 5.307, 8.611], [6.799, 7.929, 10.2], [7.781, 1.014, 11.966], [6.78, 2.163, 11.535], [9.104, 4.863, 14.184], [0.245, 10.005, 6.101], [3.844, 2.886, 22.907], [10.486, 2.128, 12.819], [5.197, 3.043, 19.263], [1.402, 2.885, 22.967], [8.924, 0.778, 18.93], [2.552, 4.635, 22.542], [9.052, 8.134, 20.953], [9.385, 0.466, 12.994], [10.463, 6.384, 21.443], [9.093, 9.89, 22.903], [4.984, 6.299, 19.294], [2.152, 8.893, 18.177], [9.565, 8.246, 17.993], [4.629, 9.954, 19.319], [4.427, 5.264, 16.965], [9.092, 2.889, 22.905], [6.651, 2.887, 22.96], [2.551, 1.134, 22.54], [6.332, 1.137, 21.142], [7.58, 6.896, 18.899], [7.798, 4.636, 22.534], [3.496, 4.732, 18.759], [1.402, 9.883, 22.966], [10.465, 2.886, 21.437], [9.054, 1.143, 20.949], [2.696, 5.681, 15.625], [0.973, 2.84, 17.616], [6.087, 3.659, 14.599], [1.654, 4.629, 14.403], [7.619, 2.589, 18.935], [2.551, 8.133, 22.543], [4.999, 8.029, 17.216], [0.853, 7.383, 18.058], [5.213, 6.387, 21.433], [6.327, 4.637, 21.143], [7.798, 8.136, 22.535], [10.407, 10.178, 19.439], [7.682, 4.451, 15.429], [3.804, 1.137, 20.955], [7.723, 9.673, 19.14], [6.651, 6.387, 22.958], [3.844, 9.889, 22.912], [6.14, 6.377, 17.454], [3.803, 8.141, 20.956], [3.827, 8.133, 18.862], [7.801, 1.137, 22.532], [1.08, 1.136, 21.151], [10.467, 9.884, 21.436], [10.259, 6.082, 19.292], [8.957, 4.524, 18.769], [1.386, 7.072, 16.157], [5.214, 2.886, 21.434], [6.918, 6.334, 15.571], [9.469, 0.181, 15.007], [3.663, 6.535, 14.031], [1.078, 4.637, 21.156], [1.404, 6.384, 22.973], [3.847, 6.387, 22.909], [2.474, 6.445, 18.958], [6.652, 9.887, 22.961], [2.94, 1.276, 16.982], [10.217, 2.848, 19.287], [9.049, 4.642, 20.95], [3.8, 4.641, 20.953], [9.093, 6.386, 22.914], [2.577, 2.82, 19.014], [1.08, 8.131, 21.154], [4.003, 1.284, 18.717], [5.213, 9.888, 21.437], [0.04, 3.526, 14.188], [7.358, 4.658, 17.462], [6.329, 8.138, 21.144], [9.357, 1.307, 15.799], [6.319, 2.413, 18.581], [6.376, 7.722, 14.034], [0.197, 7.313, 11.464], [8.887, 2.463, 15.214], [0.652, 9.134, 15.468], [2.094, 4.45, 17.208], [4.014, 9.911, 13.251], [5.418, 4.593, 9.826], [2.205, 0.586, 11.276], [5.82, 1.468, 17.756], [9.99, 4.167, 17.11], [3.798, 9.117, 15.855], [1.205, 2.256, 15.521]]}, "structure_after_r2SCAN": {"cell_angstrom": [10.5, 10.5, 28.0], "elements": "O O O O O Si Si O O O O O O O Si O O Si O O O Si Si Si Si O O Si O O O Si O Si O O O O O O O Si O O O Si O Si O O Si Si O O Si O Si O O Si Si O O O Si O Si O O Si O Si O O O O Hf Hf O Hf Hf O O O O O O O O Hf O O Hf Hf O Hf O Hf Hf O O O Hf O Hf Hf O Hf O Hf O O O O Hf O Hf Hf O Hf O Hf O Hf O O O O O O O O O O O O O O O Hf Hf Hf O O B B Ag O O Ag O Ag Ag Ag O O Ag O", "tags": "00010000110000011110000101110100111110010010011010111110110100111001111021121221221111122221212221111121122211212212122211121112221211222121211211111111111111", "positions_angstrom": [[8.595, 2.858, 5.027], [7.49, 2.323, 7.337], [4.572, 2.184, 7.621], [4.924, 6.666, 11.523], [8.938, 7.068, 8.278], [7.246, 3.088, 5.928], [4.482, 1.883, 6.032], [7.182, 4.684, 6.21], [7.664, 3.574, 11.536], [5.514, 10.403, 8.522], [0.291, 10.341, 7.691], [3.583, 8.041, 5.575], [9.866, 8.601, 5.985], [5.073, 6.066, 6.139], [10.054, 2.414, 5.629], [10.286, 4.641, 11.381], [2.238, 6.024, 11.722], [5.022, 1.41, 8.968], [3.636, 0.745, 9.687], [5.875, 2.416, 5.348], [7.478, 7.368, 6.176], [3.532, 6.531, 6.179], [8.811, 2.454, 8.259], [5.464, 8.121, 11.015], [6.568, 6.095, 6.713], [8.854, 3.73, 9.234], [9.447, 1.685, 16.817], [4.923, 3.392, 13.596], [2.935, 6.519, 7.699], [3.302, 4.698, 9.693], [10.207, 0.818, 5.291], [3.209, 9.513, 6.162], [4.218, 4.472, 12.626], [10.07, 8.775, 11.483], [2.449, 0.562, 14.002], [3.76, 2.793, 14.556], [9.002, 1.146, 9.185], [2.65, 5.409, 5.365], [6.499, 6.269, 8.334], [6.027, 2.161, 9.992], [4.184, 0.282, 5.787], [2.167, 3.931, 5.906], [0.978, 5.842, 9.369], [8.343, 9.506, 7.804], [10.048, 2.59, 7.239], [7.666, 6.869, 9.325], [5.471, 2.26, 12.537], [9.527, 10.202, 8.701], [8.14, 5.862, 10.472], [0.786, 3.398, 5.203], [3.712, 5.992, 12.408], [2.602, 1.764, 15.079], [9.901, 9.275, 9.938], [4.221, 8.583, 10.042], [0.83, 5.938, 10.974], [2.064, 4.099, 7.54], [4.07, 9.762, 8.998], [8.764, 9.057, 12.379], [1.741, 9.798, 5.567], [8.774, 4.405, 10.696], [8.673, 8.107, 7.009], [3.147, 9.31, 7.765], [0.543, 9.886, 12.184], [5.684, 9.165, 12.193], [8.217, 8.43, 18.778], [3.262, 2.797, 5.501], [2.335, 5.307, 8.611], [6.845, 8.005, 10.128], [7.685, 1.024, 11.902], [6.729, 2.216, 11.515], [9.057, 5.037, 13.798], [0.245, 10.005, 6.101], [3.488, 3.171, 22.532], [10.524, 2.055, 12.426], [4.87, 3.347, 18.889], [1.046, 3.17, 22.593], [8.502, 1.018, 18.562], [2.196, 4.919, 22.167], [8.696, 8.419, 20.578], [9.324, 0.502, 12.88], [10.107, 6.669, 21.068], [8.736, 10.174, 22.528], [4.666, 6.552, 18.914], [1.803, 9.013, 17.691], [9.355, 8.422, 17.634], [4.308, 10.206, 18.935], [4.022, 5.461, 16.625], [8.736, 3.174, 22.531], [6.294, 3.172, 22.586], [2.194, 1.419, 22.166], [5.975, 1.422, 20.767], [7.337, 7.059, 18.527], [7.442, 4.921, 22.16], [3.116, 5.03, 18.428], [1.046, 10.168, 22.591], [10.109, 3.171, 21.062], [8.698, 1.428, 20.575], [2.432, 5.892, 15.268], [0.495, 3.303, 17.237], [6.164, 3.939, 14.428], [1.519, 4.743, 14.029], [7.334, 2.959, 18.785], [2.195, 8.418, 22.168], [4.656, 8.214, 16.83], [0.581, 7.429, 17.578], [4.857, 6.672, 21.058], [5.971, 4.922, 20.769], [7.442, 8.42, 22.16], [10.003, 10.473, 19.054], [7.752, 4.794, 15.248], [3.448, 1.422, 20.581], [7.409, 9.84, 18.672], [6.295, 6.672, 22.584], [3.488, 10.174, 22.538], [5.81, 6.584, 17.105], [3.446, 8.425, 20.581], [3.467, 8.401, 18.476], [7.445, 1.422, 22.158], [0.724, 1.42, 20.777], [10.11, 10.169, 21.062], [9.921, 6.326, 18.947], [8.459, 4.894, 18.493], [1.128, 7.317, 15.615], [4.858, 3.171, 21.059], [6.957, 6.634, 15.388], [9.364, 0.255, 14.871], [3.59, 6.73, 13.842], [0.722, 4.922, 20.781], [1.048, 6.669, 22.599], [3.491, 6.672, 22.535], [2.153, 6.748, 18.763], [6.296, 10.172, 22.586], [3.071, 1.122, 16.491], [9.911, 3.276, 18.922], [8.693, 4.927, 20.576], [3.444, 4.925, 20.578], [8.736, 6.671, 22.54], [2.296, 3.049, 18.277], [0.723, 8.416, 20.779], [3.813, 1.521, 18.279], [4.857, 10.172, 21.063], [-0.062, 3.667, 13.626], [6.837, 4.816, 17.202], [5.973, 8.422, 20.769], [9.25, 1.481, 15.474], [6.07, 2.77, 18.316], [6.806, 8.063, 13.786], [0.027, 7.249, 11.427], [8.94, 2.561, 14.663], [0.92, 9.244, 14.572], [1.464, 5.082, 17.022], [4.092, 10.282, 12.911], [5.397, 4.677, 9.821], [2.0, 1.112, 11.445], [5.727, 1.727, 17.525], [9.376, 4.564, 16.677], [3.614, 9.379, 15.387], [1.156, 2.516, 15.348]]}, "run_times": ["melt and quench of 2 cells with the learned potential PET-MAD, 64 runs (158 atoms): 3,214 to 6,331 s each on 4 vCPUs (AMD EPYC, Intel Xeon).", "r²SCAN relaxation, 126 runs (158 atoms): 135 to 856 s each on 16 vCPUs (AMD EPYC, Intel Xeon).", "HSE06 single point, 4 runs (158 atoms): 378 to 540 s each on 16 vCPUs (AMD EPYC)."]}